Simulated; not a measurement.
{"formula": "C3H14F5N", "space_group": "P-1", "property": "spin–orbit splittings at the band edges", "method": {"name": "r²SCAN with spin–orbit coupling", "program": "dft", "known_error": "In our tests on 11 semiconductors with no atom heavier than tellurium, r²SCAN's split-off energies were typically 5% under the measured ones (in Carrier and Wei, arXiv:cond-mat/0403409), while its gaps are usually too narrow, and its spin splittings have had only one test against measurement (Sakano et al., arXiv:1205.3005)."}, "notes": ["The bands, and so the gap, were made self-consistent with spin–orbit coupling, with no atom moved.", "The crystal has an inversion, which with time reversal keeps every level twofold, so no band's spins are split.", "Coordinates of k are in the reciprocal axes of the conventional cell.", "The remaining notes are on the crystal's structure and ground state.", "In a crystal of molecules, the gap in r²SCAN+rVV10 was typically 35 to 45% narrower than by G₀W₀ in our tests."], "caution": "The crystal's structure or ground state is in some doubt; see the notes after the results.", "values": {"r²SCAN_gap_without_the_coupling_eV": 8.38, "r²SCAN_gap_with_the_coupling_eV": 8.38, "valence_top_at": "near k = (0, 0.46, −0.33)", "conduction_bottom_at": "Γ", "valence_spin_splitting_meV": 0, "valence_spin_splitting_coefficient_α_eV_Å": 0, "conduction_spin_splitting_meV": 0, "conduction_spin_splitting_coefficient_α_eV_Å": 0}, "structure": {"cell": {"a": 6.116, "b": 6.58, "c": 9.887, "alpha": 84.34, "beta": 71.8, "gamma": 88.29}, "sites": [["C", "2i", 0.024, 0.1064, 0.2933], ["C", "2i", 0.1159, 0.5463, 0.7481], ["C", "2i", 0.2961, 0.378, 0.1606], ["H", "2i", 0, 0.0659, 0.1947], ["H", "2i", 0.0733, 0.3865, 0.7523], ["H", "2i", 0.0959, 0.3654, 0.3707], ["H", "2i", 0.1354, 0.5812, 0.849], ["H", "2i", 0.1316, 0.9235, 0.6168], ["H", "2i", 0.1674, 0.0226, 0.314], ["H", "2i", 0.2717, 0.5855, 0.6605], ["H", "2i", 0.2448, 0.9172, 0.9687], ["H", "2i", 0.279, 0.3333, 0.0613], ["H", "2i", 0.3022, 0.7037, 0.3908], ["H", "2i", 0.3259, 0.5415, 0.1522], ["H", "2i", 0.4338, 0.2921, 0.1872], ["H", "2i", 0.4038, 0.2097, 0.5308], ["H", "2i", 0.4293, 0.1418, 0.7894], ["N", "2i", 0.0768, 0.3283, 0.2765], ["F", "2i", 0.1413, 0.6569, 0.4233], ["F", "2i", 0.1416, 0.8065, 1.0148], ["F", "2i", 0.4115, 0.0874, 0.8914], ["F", "2i", 0.3719, 0.2073, 0.441], ["F", "2i", 0.4728, 0.225, 0.6567]], "relaxed_in": "r²SCAN+rVV10", "starting_structure": "a calculated one from the Materials Project"}, "ground_state": {"method": "r²SCAN+rVV10", "program": "dft", "energy_above_hull_meV_per_atom": 66, "magnetic_order": "none"}, "notes_on_the_results": {"notes": ["Without the coupling, neither edge is a threefold level that lies clear of the other bands, so no split-off energy is given.", "The remaining notes are on the crystal's structure and ground state.", "The crystal's relaxation moved far from the starting structure."]}, "run_times": {"this_property": ["r²SCAN single point, 2 runs (46 atoms): 8 s (24 k-points) and 21 s (112 k-points) on 16 vCPUs (Intel Xeon).", "r²SCAN single point with band energies, 2 runs (46 atoms, 24 k-points): 19 s (bands at 30 k-points) and 22 s (bands at 112 k-points) on 16 vCPUs (Intel Xeon).", "r²SCAN+SOC single point with band energies (46 atoms, 24 k-points, with a search for the band edges over many further k-points): 24 s on 16 vCPUs (Intel Xeon).", "Together these used 25 vCPU-minutes."]}}